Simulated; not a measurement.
{"formula": "Cs3AlGe2O7", "space_group": "C2/c", "property": "Seebeck coefficient against doping and temperature", "of": {"carriers": "holes"}, "method": {"name": "Boltzmann equation at a constant relaxation time, on HSE06's bands with spin–orbit coupling, as our own script fitted them to its levels and r²SCAN's", "program": "The DFT code and BoltzTraP2 26.3.1", "known_error": "In our only tests with gaps over 1 eV in r²SCAN, on three oxides and TiCoSb, whose gaps reach 2.2 eV, it fell short of all 14 measured coefficients, typically by a third. Our checks add no k-points between the lines that a note describes, so a value can occasionally be off by several times what they show, above all where many bands cross near an edge, as in a supercell."}, "notes": ["Each mass is that of one parabolic band with as many holes and the same conductivity or Seebeck coefficient.", "The values without an axis are for grains of all orientations side by side. In so low a symmetry the axes are the conductivity's principal ones, which are found anew at each doping and temperature.", "While one sign of carrier conducts, the coefficient depends on how the relaxation time changes with energy, and not on its length. The second set of values has scattering in proportion to the density of states, which in doped crystals missed measurements by more, nearly always falling short, and sometimes had the wrong sign.", "Doping only moves the Fermi level in the static crystal's bands, which is crude at 10²¹ per cm³. Phonon drag and polarons are left out, and whether the crystal can be so doped or so heated isn't calculated.", "The remaining notes are on the crystal's structure and ground state.", "The gap in r²SCAN is typically 20 to 30% too narrow, by our tests."], "caution": "Some of these results are doubtful; see the notes after them.", "structure": {"cell": {"a": 9.684, "b": 17.272, "c": 7.657, "beta": 126.72}, "sites": [["Cs", "4e", 0, 0.0125, 0.25], ["Cs", "8f", 0.2112, 0.1956, 0.7307], ["Al", "4e", 0, 0.4415, 0.25], ["Ge", "8f", 0.1618, 0.4009, 0.7388], ["O", "4e", 0, 0.6444, 0.25], ["O", "8f", 0.1005, 0.3788, 0.476], ["O", "8f", 0.1403, 0.1361, 0.0607], ["O", "8f", 0.158, 0.4979, 0.2661]], "relaxed_in": "r²SCAN", "starting_structure": "a measured one from the Crystallography Open Database"}, "values": {"net_doping_per_cm3": [1e+18, 1e+19, 1e+20, 1e+21], "seebeck_coefficient_microvolt_per_K": {"300 K": [774, 575, 376, 174], "600 K": [821, 622, 424, 225], "900 K": [853, 654, 456, 257]}, "seebeck_coefficient_with_scattering_by_density_of_states_microvolt_per_K": {"300 K": [763, 564, 366, 168], "600 K": [823, 625, 427, 229], "900 K": [863, 664, 466, 269]}, "seebeck_coefficient_by_axis_microvolt_per_K": {"best conducting": {"300 K": [766, 568, 368, 164], "600 K": [805, 606, 408, 207], "900 K": [835, 637, 438, 239]}, "second": {"300 K": [786, 587, 389, 188], "600 K": [825, 627, 428, 228], "900 K": [850, 652, 453, 254]}, "third": {"300 K": [779, 580, 382, 188], "600 K": [866, 668, 470, 275], "900 K": [900, 701, 503, 305]}}, "conductivity_over_relaxation_time_1e18_per_ohm_m_s": {"300 K": [0.0014, 0.014, 0.14, 1.3], "600 K": [0.00086, 0.0086, 0.085, 0.79], "900 K": [0.00063, 0.0063, 0.063, 0.6]}, "conductivity_over_relaxation_time_by_axis_1e18_per_ohm_m_s": {"best conducting": {"300 K": [0.0025, 0.025, 0.24, 2.2], "600 K": [0.0013, 0.013, 0.13, 1.2], "900 K": [0.00091, 0.0091, 0.09, 0.84]}, "second": {"300 K": [0.0013, 0.013, 0.13, 1.2], "600 K": [0.00083, 0.0083, 0.083, 0.78], "900 K": [0.00062, 0.0062, 0.061, 0.59]}, "third": {"300 K": [0.00054, 0.0054, 0.054, 0.47], "600 K": [0.0004, 0.004, 0.04, 0.39], "900 K": [0.00037, 0.0037, 0.037, 0.36]}}, "fermi_level_below_the_valence_band_top_eV": {"300 K": [-0.19, -0.13, -0.07, -0.01], "600 K": [-0.42, -0.31, -0.19, -0.06], "900 K": [-0.67, -0.49, -0.31, -0.13]}, "conductivity_mass_in_electron_masses": {"300 K": [20, 20, 20, 22], "600 K": [33, 33, 33, 36], "900 K": [45, 45, 45, 47]}, "seebeck_mass_in_electron_masses": {"300 K": [8.8, 8.7, 8.7, 7.7], "600 K": [6.3, 6.3, 6.3, 5.9], "900 K": [5.4, 5.4, 5.4, 5.2]}, "highest_power_factor_over_relaxation_time_1e10_W_per_m_K2_s": {"300 K": 4.0, "600 K": 4.0, "900 K": 3.9}, "doping_at_that_power_factor_per_cm3": {"300 K": 8e+20, "600 K": 1e+21, "900 K": 1e+21}, "seebeck_coefficient_at_that_power_factor_microvolt_per_K": {"300 K": 198, "600 K": 225, "900 K": 257}, "gap_of_these_bands_eV": 5.29}, "ground_state": {"method": "r²SCAN", "program": "dft", "energy_above_hull_meV_per_atom": 0, "magnetic_order": "none"}, "notes_on_the_results": {"notes": ["The holes are so heavy that they may hop rather than move in bands, which the calculation assumes.", "The bands are r²SCAN's, corrected by a fit to HSE06's own levels at 35 k-points. Near the edges the fit misses a point that is left out of it by about 1 meV, on average.", "The bands have a gap of 5.29 eV, against a gap of 4.29 eV in r²SCAN with spin–orbit coupling.", "Within 0.3 eV of their top, the valence bands have maxima at the zone-boundary point k = (0, 1, 0) (one valley), at the zone-boundary point k = (0, 1, 0) (one valley, 0.02 eV lower), at Γ (one valley, 0.10 eV lower), at a point near k = (0.33, 0, −0.05) (2 valleys, 0.12 eV lower) and further off at other points. Here k is in the reciprocal axes of the conventional cell. Valleys with a barrier of under 15 meV between them count as one. Where two bands cross, the interpolation can make the crossing look like a valley.", "The sums count the calculated bands' states within 1.2 eV of the band edges, with BoltzTraP2's limit on the Fermi function's argument (fd._FD_XMAX) set to 60. For the second set, our script finds the mean squared velocity at each energy in bins of 0.005 meV, on up to eight randomly shifted k-meshes.", "BoltzTraP2 interpolated the bands from 338 k-points that symmetry leaves distinct, and misses further points near the edges by about 1 meV. The crystal's lattice planes lie up to 8.6 Å apart, so each k-point near a band edge was put on a line of 12 across the zone, at right angles to those planes. As a check, the sums were repeated with lines of half as many, and with a Fourier series that is smoother from one line to the next, each time with other random shifts. That changes the given tables of Seebeck coefficients and conductivities by 3% or less, with a coefficient's size taken as at least 86 μV/K and at most 500.", "The highest power factor is sought among the dopings of 10¹⁷ to 10²¹ per cm³ that give the coefficient the carriers' own sign, and leave the Fermi level within 0.5 eV of the gap. At 600 and 900 K it is still rising at one of those limits."]}, "run_times": {"this_property": ["r²SCAN+SOC single point with band energies, 5 runs (26 atoms, 3×3×3 k-mesh): from 20 s (bands at 4 k-points) to 2.2 min (bands at 67 k-points) on 16 vCPUs, summing to 5.9 min.", "Gaussian-process model of a hybrid's correction to the bands, 3 runs: 1 to 2 s each on 4 vCPUs (AMD EPYC), summing to 5 s.", "HSE06+SOC single point with band energies, 4 runs (26 atoms, 9 k-points, light settings): from 2.2 min to 3.8 min (both of those: bands at 9 k-points) on 32 vCPUs (Intel Xeon), summing to 11 min.", "r²SCAN+SOC single point with band energies, 3 runs (26 atoms, 3×3×3 k-mesh, bands at 79 k-points): 88 s to 2.8 min each on 16 vCPUs (Intel Xeon), summing to 6.0 min.", "BoltzTraP2, band interpolation and Boltzmann transport, 3 runs (26 atoms, 16 bands): from 18 s (249 irreducible k-points) to 25 s (338 irreducible k-points) on 4 vCPUs (AMD EPYC), summing to 65 s.", "BoltzTraP2, band interpolation and search for valleys (26 atoms, 16 bands, 107 irreducible k-points): 4 s on 4 vCPUs (AMD EPYC).", "Together these used 9.3 vCPU-hours."]}}